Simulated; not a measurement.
{"step": "Ru(EtCp)(dmpd)* → Ru(CH3C(CH)CHC(CH2)CH3)(EtCp)* + H*", "covered_by": "H*, 8 in the cell, or 5.0 a nm²", "abbreviations": {"dmpd": "2,4-dimethylpentadienyl, C7H11", "EtCp": "ethylcyclopentadienyl, C7H9"}, "face": "Ru(0001)", "about": "Part of a network of reactions for the thermal atomic layer deposition of Ru on itself. The slab was cut from the crystal at rev-vdW-DF2's lattice (a = 2.711, c = 4.276 Å), and is 6.4 Å thick, with its lowest 50% of atoms held. In rev-vdW-DF2's tests of this slab with Cl, CO and an adatom, a finer k-mesh than the energies' moved an energy of adsorption by up to 0.01 eV (0.5%), a wider cell (where the site was the same) by 0.01 eV (0.6%), and more held layers by 0.07 eV (3.3%), where the percentages are of those energies' mean size.", "method": "Plane-wave PAW DFT in our DFT code. rev-vdW-DF2 made the structures and vibrations, from starts that learned potentials proposed, and r²SCAN+rVV10, optB88-vdW and RPBE are single points on those structures. optB88-vdW is close kin to rev-vdW-DF2, so their agreement shows little. RPBE has no dispersion, so it binds large fragments too weakly, to the slab and to each other. A star marks what is adsorbed. Energies are electronic, with no zero-point energy unless they say so. PET-MAD ran with D3 dispersion. The slab is Ru100, with its lowest 50 atoms held, in a cell of 1.59 nm² by 25 Å, with a dipole correction. Its k-mesh is 2×2 shifted for structures and 3×3 shifted for energies, which are extrapolated from a Gaussian smearing of 0.2 eV. Each energy had a search for lower electronic states. rev-vdW-DF2's also tested for a magnet, and the other methods have spin only where it found one. In a bond or a structure the slab's atoms are marked (s) and the layer's (l), and z is from the slab's highest atom under the layer alone. Atoms count as bonded within 1.22 times the sum of their covalent radii plus 0.1 Å, and hollows of different stacking aren't told apart. Wavenumbers are with the slab held still, so by the reduced mass the stretch of a bond to one of its atoms is too low, by up to about half where that atom is much the lighter. The layer is held still too, so the stretch of a heavy atom's bond to one of its light atoms can be several times too low. The layer's copies are spectators, and whatever the equation names is added to them. Every structure has that same count, which stay whole on the slab but are arranged anew, and its energy is taken against the layer alone, as its own search arranged it, which needn't be the lowest way. What is added can squeeze the spectators into the rest of a small cell, which can cost more than on a wide face at this coverage. Only a metal atom that is added, bare or in a complex, may bond to spectators, and not if one of its ligands is their like. Any other bond to one counts as another species, and so as another step. Whether such a layer would form, or last at a process's temperature, isn't tested here. Each reactant and product is at its lowest found, in a cell of its own with the whole layer. But Ru(EtCp)(dmpd)* was sought by landing the free molecule, so a lower form may lie behind a barrier. A path may pass through such a form, and the values still count from the given one.", "the_layer_alone_in_rev-vdW-DF2": {"copies_by_their_bonds": {"H to 3 Ru": 8}}, "search": "The learned potential PET-MAD began 18 scans and 40 guesses with the bonds half made, tried tops in 64 further arrangements of the spectators, and refined the lowest. DFT tried 3 of its lowest paths, and a lower one may exist. Moves between sites, of the spectators too, are taken to be faster than the step.", "known_errors": ["Against 15 barriers of small molecules on Ru, Rh, Ir and NiAl, derived from measurements (three are those of functionals that match molecular beams, one of them RPBE), the mean absolute error was 0.41 eV (46% of the mean size) in rev-vdW-DF2, 0.50 (55%) in r²SCAN+rVV10, 0.35 (39%) in optB88-vdW and 0.16 (18%) in RPBE. On average rev-vdW-DF2 put the 7 from the gas 0.56 eV (77%) too low, the 5 splittings on the surface 0.29 eV (31%) too low and the 3 recombinations 0.28 eV (22%) too high. In rev-vdW-DF2, 29 differences between them of over 0.2 eV (0.87 on average) were 58% off, and 86% had the right sign. So rev-vdW-DF2 missed our pass mark (0.2 eV and 25%, with differences under 50% off and 85% right in sign). RPBE met it. Trends between faces are barely tested. No measured case had a halogen, a precursor or a large ligand, or was on Mo or a silicide.", "In all 26 whole reactions that were checked against tabulated enthalpies (of metal halides, carbonyls and RuO₄), all four methods put the way from the gaseous precursor to the film too far uphill, by a mean 1.6 to 1.9 eV a molecule (47% to 57% of the mean size). Their spread doesn't show this error, and how it's shared among the steps is unknown.", "That check is of clean faces. Among spectators only two values were checked, water's binding among O on Ru and CO's barrier to burning among O on Rh (with 0.44 of a layer, against the measured 0.5), and the mean absolute error was 0.18 eV (20% of the mean size) in rev-vdW-DF2, 0.33 (37%) in r²SCAN+rVV10, 0.18 (21%) in optB88-vdW and 0.27 (30%) in RPBE. These are too few for a pass.", "A lower arrangement may exist. A fragment that is no step's reactant has seldom had such a start.", "Of 161 random states and tops on covered faces, a search twice as long from another seed found one lower by over 0.1 eV for 29 (18%), by 1.12 eV at most, and only a higher one for 25. It found one for 1 of the 2 that had none.", "In 14 random cases with no spin in the narrower cells, VASP's r²SCAN+rVV10 gave the saddles' heights over their two ends within 0.008 eV of this program's on average (1.0% of their mean size), and 0.04 eV at worst."], "outcome": "The top is a saddle that was converged on DFT's forces, with a negative curvature along its mode. DFT relaxations from its two sides gave the structures before and after it. Those could stop at 0.05 eV/Å, so either may be a shelf and no true minimum.", "top_above_the_reactants_eV": {"covered": {"rev-vdW-DF2": 0.44, "r²SCAN+rVV10": 0.35, "optB88-vdW": 0.62, "RPBE": 1.25, "range": "0.90 eV, 135% of their mean size (0.27 eV without RPBE)"}, "clean": {"rev-vdW-DF2": 0.38, "r²SCAN+rVV10": 0.36, "optB88-vdW": 0.55, "RPBE": 1.07}}, "top_above_the_free_molecule_eV": {"covered": {"rev-vdW-DF2": -0.99, "r²SCAN+rVV10": -1.44, "optB88-vdW": -0.83, "RPBE": 1.85, "range": "3.29 eV, 258% of their mean size (0.61 eV without RPBE)", "signs": "differ, but only by RPBE's"}, "clean": {"rev-vdW-DF2": -1.12, "r²SCAN+rVV10": -1.58, "optB88-vdW": -0.94, "RPBE": 1.69}}, "rise_of_the_top_from_the_clean_face_eV": {"rev-vdW-DF2": 0.12, "r²SCAN+rVV10": 0.14, "optB88-vdW": 0.11, "RPBE": 0.16, "range": "0.05 eV, 38% of their mean size (0.03 eV without RPBE)", "signs": "agree"}, "rates": {"about": "By transition-state theory, at kT/h over the highest in free energy of the top and the two sides, with no tunnelling, diffusion or count of equivalent paths. Where two fragments meet, a constant is per site, and is to be multiplied by both coverages. The adsorbate's atoms vibrate harmonically on a rigid slab, with imaginary modes and those under 50 cm⁻¹ raised to that, which understates the entropy of what is loosely bound. They leave out the layer's own vibrations and the entropy of its arrangements. The products apart have no energy here, so no rise to them is counted.", "°C": [200, 300, 400], "forward": {"rev-vdW-DF2_zero_point_change_to_the_top_eV": -0.24, "rev-vdW-DF2_prefactor_over_the_top_at_300_°C_per_s": "4.3e+12", "log10_rate_constant_per_s": {"rev-vdW-DF2": [10.4, 10.9, 11.2], "r²SCAN+rVV10": [11.3, 11.6, 11.9], "optB88-vdW": [8.6, 9.3, 9.9], "RPBE": [1.8, 3.7, 5.1], "range": [9.5, 7.9, 6.8], "range_without_RPBE": [2.7, 2.3, 2.0]}}, "from_the_gas": {"about": "Of an ideal gas that is trapped at every collision, and then either leaves or takes this step, on 15 sites a nm². It assumes a free way to where the path begins, which may be a ready hole in the layer, so the real chance may be orders of magnitude lower.", "collisions_per_site_and_s_at_10_Pa": [4700.0, 4300.0, 4000.0], "log10_chance_per_collision_if_the_way_in_is_free": {"rev-vdW-DF2": [0.0, 0.0, 0.0], "r²SCAN+rVV10": [0.0, 0.0, 0.0], "optB88-vdW": [0.0, 0.0, 0.0], "RPBE": [-22.6, -19.5, -17.3], "range": [22.6, 19.5, 17.3], "range_without_RPBE": [0.0, 0.0, 0.0]}}}, "in_rev-vdW-DF2": {"apart": {"Ru(EtCp)(dmpd)*": "C to 1 Ru (×2); C to 2 Ru; H to 1 Ru", "H*": "H to 3 Ru"}, "along_the_path": {"before": {"eV_against_the_top_on_the_structures_mesh": -0.08, "parting_C2–H3_Å": 1.18, "bonded": "C to 2 Ru; H to 1 Ru; C to 1 Ru (×4)"}, "top": {"eV_against_the_top_on_the_structures_mesh": 0.0, "parting_C2–H3_Å": 1.42, "bonded": "C to 3 Ru; H to 1 Ru; C to 1 Ru (×4)"}, "after": {"eV_against_the_top_on_the_structures_mesh": -1.02, "parting_C2–H3_Å": 2.85, "bonded": "Ru to 1 Ru; C to 3 Ru; H to 3 Ru; C to 1 Ru (×4)"}}, "at_the_top": {"bonds_to_the_slab_Å": {"C2–Ru(s)": [2.12, 2.23, 2.35], "H3–Ru(s)": [1.78], "C5–Ru(s)": [2.32], "C10–Ru(s)": [2.25], "C12–Ru(s)": [2.28], "C13–Ru(s)": [2.22]}, "own_bonds_Å": {"Ru1–C2": 2.53, "Ru1–C5": 2.3, "C2–C5": 1.47, "C5–C6": 1.52, "Ru1–C10": 2.37, "C5–C10": 1.48, "Ru1–C12": 2.34, "C10–C12": 1.5, "Ru1–C13": 2.31, "C12–C13": 1.47, "C12–C16": 1.52, "C20–C24": 1.53, "Ru1–C27": 2.2, "C24–C27": 1.5, "Ru1–C28": 2.17, "C27–C28": 1.44, "Ru1–C30": 2.14, "C28–C30": 1.44, "Ru1–C32": 2.15, "C30–C32": 1.44, "Ru1–C34": 2.17, "C27–C34": 1.44, "C32–C34": 1.43}, "bader_charge_e": -0.21, "bader_charges_e": {"Ru1": 0.67, "C2": -0.35, "C5": -0.13, "C6": 0.03, "C10": -0.17, "C12": -0.15, "C13": -0.26, "C16": 0.02, "C20": 0.02, "C24": 0.07, "C27": -0.07, "C28": -0.1, "C30": -0.1, "C32": -0.09, "C34": -0.11}, "work_function_eV": {"the_layer_alone": 5.3, "with_it": 3.67}, "wavenumbers_cm-1": "472i 34 47 53 74 83 87 104 138 156 158 174 186 205 227 231 235 255 270 283 290 320 354 363 373 384 397 412 428 447 516 563 576 586 607 609 688 748 758 806 807 813 822 830 860 880 887 892 933 959 969 978 991 998 1002 1006 1026 1036 1047 1062 1074 1129 1168 1188 1213 1227 1244 1253 1295 1303 1320 1342 1345 1350 1353 1363 1372 1376 1407 1412 1415 1421 1428 1441 1444 1452 2603 2661 2903 2907 2918 2926 2927 2965 2970 2990 2996 3006 3011 3016 3019 3120 3126 3135 3142", "to_the_nearest_spectators_Å": ["H19–H(l) 2.43", "H23–H(l) 2.69", "H25–H(l) 2.74"], "structure_Å": "Ru1 0.00 0.00 3.46; C2 -1.66 0.21 1.57; H3 -0.76 -0.87 1.74; H4 -2.59 -0.25 2.02; C5 -1.29 1.46 2.24; C6 -2.30 2.24 3.07; H7 -3.29 1.78 3.01; H8 -2.39 3.27 2.68; H9 -1.99 2.31 4.13; C10 0.09 2.00 2.18; H11 0.11 3.00 2.63; C12 1.45 1.39 2.27; C13 1.89 -0.01 2.13; H14 2.78 -0.26 2.71; H15 1.17 -0.87 2.01; C16 2.46 2.28 2.99; H17 2.43 2.08 4.07; H18 2.25 3.35 2.82; H19 3.48 2.08 2.63; C20 -0.86 -3.97 3.75; H21 -0.24 -4.36 4.57; H22 -0.20 -3.70 2.91; H23 -1.51 -4.78 3.40; C24 -1.69 -2.77 4.20; H25 -2.36 -2.45 3.38; H26 -2.37 -3.07 5.03; C27 -0.89 -1.60 4.68; C28 0.53 -1.55 4.88; H29 1.23 -2.35 4.64; C30 0.88 -0.25 5.39; H31 1.89 0.09 5.65; C32 -0.33 0.51 5.52; H33 -0.41 1.53 5.90; C34 -1.41 -0.31 5.07; H35 -2.46 -0.03 5.03; Ru(s) -3.21 -0.56 -0.03; Ru(s) -1.82 1.79 0.00; Ru(s) -0.48 -0.61 0.00; Ru(s) 0.92 1.83 0.10; Ru(s) 2.23 -0.54 0.00; H(l) 4.97 1.01 1.03; H(l) -1.78 -6.07 1.06; H(l) -3.15 -3.66 1.05"}}, "notes": ["In RPBE the reactant lies above the free molecule at this structure, so barriers and rates from that state mean little there."], "doubts": ["The barrier to getting through the layer from the gas has no estimate here, and may be what limits this step."], "run_times": ["a search for a fragment's layers with the learned potential PET-MAD (138 atoms): 2,236 s on 16 vCPUs (AMD EPYC).", "anneals by molecular dynamics, and relaxations with a learned potential, and not DFT (108 atoms): 97 s on one shared H100.", "relaxations with a learned potential, and not DFT (108 atoms): 1 s on one shared H100.", "rev-vdW-DF2 relaxation of a slab in our DFT code, 5 runs (108 atoms): 61 to 99 s each on 16 vCPUs (AMD EPYC).", "rev-vdW-DF2 single point on a slab in our DFT code, with a search for lower electronic states, 3 runs (108 atoms): 51 to 1,059 s each on 16 vCPUs (AMD EPYC).", "a search for a fragment's poses with the learned potential PET-MAD (135 atoms): 786 s on 16 vCPUs (AMD EPYC).", "a search for a step's saddles with the learned potential PET-MAD, 2 runs (135 to 143 atoms): 1,940 to 1,982 s each on 16 vCPUs (AMD EPYC).", "a search for a fragment's poses among spectators with the learned potential PET-MAD (143 atoms): 403 s on 16 vCPUs (AMD EPYC).", "rev-vdW-DF2 search for a saddle and its ends in our DFT code, with the learned potential PET-MAD choosing the steps (143 atoms): 2,397 s on 16 vCPUs (AMD EPYC).", "r²SCAN+rVV10 single point on a slab in our DFT code, with a search for lower electronic states, 2 runs (108 to 143 atoms): 296 to 471 s each on 16 vCPUs (AMD EPYC).", "optB88-vdW single point on a slab in our DFT code, with a search for lower electronic states, 2 runs (108 to 143 atoms): 98 to 185 s each on 16 vCPUs (AMD EPYC).", "RPBE single point on a slab in our DFT code, with a search for lower electronic states, 2 runs (108 to 143 atoms): 99 to 108 s each on 16 vCPUs (AMD EPYC).", "a run of our DFT code that needed more memory (143 atoms): 1,177 s on 16 vCPUs (AMD EPYC).", "rev-vdW-DF2 single point on a slab in our DFT code, with a search for lower electronic states (143 atoms): 492 s on 32 vCPUs (AMD EPYC).", "rev-vdW-DF2 force constants of an adsorbate by finite differences in our DFT code, 6 runs (143 atoms): 1,484 to 1,961 s each on 16 vCPUs (AMD EPYC)."]}